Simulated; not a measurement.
{"formula": "FeAsO", "space_group": "P2_1/c", "property": "phonon spectrum", "method": {"name": "harmonic phonons by finite displacements in r²SCAN", "program": "Our DFT code for the forces and phonopy 4.13 for the interpolation, with our own scripts for the force constants and sums", "known_error": "In our tests of r²SCAN, 11 of 136 crystals with a measured structure had an imaginary mode, and in 7 crystals whose lowest mode was at 20i to 73i cm⁻¹, VASP's lay within 9 cm⁻¹ of it."}, "notes": ["The force constants are from frozen waves at 8 distinct wavevectors, on a superlattice that is at least 10 Å across. The softest waves were calculated again with more k-points.", "The electrons are smeared by 0.15 eV, which weakens any anomaly that comes from the Fermi surface.", "The zone's boundary is listed only where a wave doubles the cell.", "The k-points can move a metal's low modes far: in our tests a denser mesh raised one by half in one metal, and made a large imaginary one real in another.", "The dispersion's lines are in the reciprocal axes of the conventional cell, and run from Γ up to the wave that doubles the primitive cell. A point with * is interpolated, which is least sure for the lowest branches, and can make a real mode imaginary.", "A negative frequency is an imaginary one.", "Wavevectors q are in the reciprocal axes of the conventional cell.", "The remaining notes are on the crystal's structure and ground state.", "Without a U, r²SCAN can turn an insulating oxide or halide with moments into a metal.", "r²SCAN can give a metal moments that are too large, or that the real one lacks, and can choose the wrong order."], "caution": "Some of these results are doubtful; see the notes after them.", "structure": {"cell": {"a": 5.509, "b": 5.331, "c": 5.503, "beta": 101.26}, "sites": [["Fe", "4e", 0.2069, 0.018, 0.2244], ["As", "4e", 0.342, 0.596, 0.1701], ["O", "4e", 0.1464, 0.1106, 0.8376]], "relaxed_in": "r²SCAN", "starting_structure": "a calculated one from the Alexandria database"}, "values": {"has_imaginary_modes": true, "most_imaginary_frequency_cm-1": -12, "most_imaginary_at": "q = (1/2, 0, 0)", "highest_frequency_cm-1": 464, "optical_frequencies_at_gamma_cm-1": [60, 94, 96, 114, 117, 125, 127, 138, 166, 174, 181, 190, 196, 199, 209, 212, 213, 243, 243, 251, 259, 278, 280, 284, 288, 349, 355, 369, 376, 425, 432, 456, 464], "frequencies_at_zone_boundary_cm-1": {"q = (1/2, 0, 0)": [-12, 64, 78, 84, 105, 109, 126, 133, 133, 155, 158, 159, 160, 166, 180, 185, 189, 204, 206, 217, 223, 226, 236, 246, 263, 280, 288, 298, 330, 347, 352, 387, 419, 424, 437, 460], "q = (0, 1/2, 0)": [66, 66, 80, 80, 111, 111, 136, 136, 142, 142, 145, 145, 167, 167, 170, 170, 187, 187, 208, 208, 228, 228, 247, 247, 269, 269, 294, 294, 348, 348, 376, 376, 428, 428, 456, 456], "q = (0, 0, 1/2)": [72, 72, 77, 77, 104, 104, 126, 126, 146, 146, 149, 149, 164, 164, 178, 178, 199, 199, 210, 210, 228, 228, 260, 260, 282, 282, 288, 288, 351, 351, 377, 377, 430, 430, 454, 454], "q = (1/2, 0, 1/2)": [74, 74, 99, 99, 106, 106, 132, 132, 140, 140, 153, 153, 169, 169, 176, 176, 193, 193, 199, 199, 224, 224, 244, 244, 267, 267, 295, 295, 331, 331, 376, 376, 413, 413, 453, 453], "q = (1/2, 1/2, 0)": [87, 87, 104, 104, 120, 120, 138, 138, 147, 147, 153, 153, 167, 167, 175, 175, 183, 183, 194, 194, 214, 214, 235, 235, 259, 259, 295, 295, 333, 333, 364, 364, 424, 424, 441, 441], "q = (1/2, 1/2, 1/2)": [97, 97, 114, 114, 121, 121, 137, 137, 150, 150, 164, 164, 173, 173, 176, 176, 183, 183, 197, 197, 208, 208, 237, 237, 274, 274, 300, 300, 337, 337, 375, 375, 416, 416, 444, 444], "q = (0, 1/2, 1/2)": [103, 103, 113, 113, 121, 121, 127, 127, 148, 148, 161, 161, 162, 162, 172, 172, 178, 178, 190, 190, 216, 216, 256, 256, 284, 284, 302, 302, 345, 345, 378, 378, 429, 429, 448, 448]}, "dispersion_cm-1": {"(ζ, 0, 0)": {"ζ = 0": [0, 0, 0, 60, 94, 96, 114, 117, 125, 127, 138, 166, 174, 181, 190, 196, 199, 209, 212, 213, 243, 243, 251, 259, 278, 280, 284, 288, 349, 355, 369, 376, 425, 432, 456, 464], "ζ = 1/4*": [25, 44, 55, 81, 96, 98, 110, 126, 130, 141, 143, 164, 170, 171, 187, 193, 196, 207, 209, 214, 232, 236, 245, 251, 271, 280, 289, 290, 342, 349, 360, 382, 422, 428, 447, 462], "ζ = 1/2": [-12, 64, 78, 84, 105, 109, 126, 133, 133, 155, 158, 159, 160, 166, 180, 185, 189, 204, 206, 217, 223, 226, 236, 246, 263, 280, 288, 298, 330, 347, 352, 387, 419, 424, 437, 460]}, "(0, ζ, 0)": {"ζ = 0": [0, 0, 0, 60, 94, 96, 114, 117, 125, 127, 138, 166, 174, 181, 190, 196, 199, 209, 212, 213, 243, 243, 251, 259, 278, 280, 284, 288, 349, 355, 369, 376, 425, 432, 456, 464], "ζ = 1/4*": [32, 39, 83, 88, 89, 103, 114, 117, 128, 136, 144, 159, 166, 177, 181, 189, 197, 198, 210, 210, 232, 241, 249, 254, 270, 275, 287, 294, 347, 353, 371, 378, 426, 430, 455, 461], "ζ = 1/2": [66, 66, 80, 80, 111, 111, 136, 136, 142, 142, 145, 145, 167, 167, 170, 170, 187, 187, 208, 208, 228, 228, 247, 247, 269, 269, 294, 294, 348, 348, 376, 376, 428, 428, 456, 456]}, "(0, 0, ζ)": {"ζ = 0": [0, 0, 0, 60, 94, 96, 114, 117, 125, 127, 138, 166, 174, 181, 190, 196, 199, 209, 212, 213, 243, 243, 251, 259, 278, 280, 284, 288, 349, 355, 369, 376, 425, 432, 456, 464], "ζ = 1/4*": [38, 41, 74, 75, 95, 101, 109, 126, 129, 134, 137, 159, 173, 184, 190, 190, 195, 200, 204, 216, 232, 238, 256, 260, 280, 282, 283, 289, 349, 354, 373, 377, 425, 434, 452, 461], "ζ = 1/2": [72, 72, 77, 77, 104, 104, 126, 126, 146, 146, 149, 149, 164, 164, 178, 178, 199, 199, 210, 210, 228, 228, 260, 260, 282, 282, 288, 288, 351, 351, 377, 377, 430, 430, 454, 454]}}, "density_of_states": {"bin_width_cm-1": 25, "percent_of_modes": [0, 1, 2, 6, 10, 10, 10, 12, 8, 6, 5, 8, 0, 5, 3, 3, 4, 4, 3], "percent_imaginary": "<0.1"}, "mean_frequency_cm-1": null, "zero_point_energy_meV_per_atom": null, "vibrational_entropy_J_per_K_mol_atoms": null, "isochoric_heat_capacity_J_per_K_mol_atoms": null}, "ground_state": {"method": "r²SCAN", "program": "our DFT code", "energy_above_hull_meV_per_atom": 405, "magnetic_order": "antiferromagnetic"}, "notes_on_the_results": {"notes": ["There are imaginary modes at 1 of the 8 wavevectors that were calculated. The lowest calculated mode is 12i cm⁻¹ at q = (1/2, 0, 0). It has 55% of its kinetic energy on Fe and 37% on As. Fe moves furthest. So in r²SCAN the crystal would distort at 0 K, but that functional can invent such a mode in a magnetic metal. In our test it gave a stable ferromagnet (hcp Co) a mode of about 250i cm⁻¹ in two codes, where PBEsol has a real one at 266 cm⁻¹.", "The sums over the modes don't count as values, since they need every mode to be real. With every imaginary mode taken as a real one of the same size, the sums over the zone give a mean frequency of 226 cm⁻¹, a zero-point energy of 42.0 meV per atom, and at 298 K an entropy of 27.4 and a heat capacity of 22.3 J/(K·mol of atoms). The lowest gap in the spectrum runs from 302 to 330 cm⁻¹.", "It's calculated as a metal, without LO–TO splitting, so if the real crystal has a gap, the top of each band of modes may be too low.", "The forces are those of its calculated antiferromagnetic order at 0 K."]}, "run_times": {"this_property": ["Our DFT code, r²SCAN single point, 92 runs (spin-polarised): from 37 s (24 atoms, 192 k-points) to 7.9 min (24 atoms, 480 k-points) on 16 vCPUs (AMD EPYC), summing to 4.7 h.", "phonopy, phonon spectrum and thermal properties from given force constants (12 atoms): 2 s on 4 vCPUs (Intel Xeon).", "phonopy, phonon density of states from given force constants (12 atoms): 2 s on 4 vCPUs (Intel Xeon).", "phonopy, phonon dispersion from given force constants (12 atoms): 1 s on 4 vCPUs (Intel Xeon).", "Together these used 75 vCPU-hours."]}}